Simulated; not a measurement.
{"material": "amorphous SiO₂/largely crystalline HfO₂ with an oxide layer of 75% Yb and 25% Ta", "family": "dipole layers between amorphous silica and largely crystalline hafnia", "design": {"dopant": "Yb", "codopant": "Ta", "share": 25}, "added_cations_1e14_per_cm2": {"Ta": 1.81, "Yb": 5.44}, "method": "Learned potentials made this structure. NEP89 quenched the two films, and PET-MAD relaxed them, and then, with every mass set to 25 u, melted the middle of the stack at 5000 K, held it at 3200 K for 4.5 ps, cooled it to 1400 K in 9 ps and then to 100 K, and relaxed it. r²SCAN in VASP at 420 eV (PAW, Γ point, dipole correction) then relaxed it for up to 12 steps, towards 0.12 eV/Å. Atoms tagged 0 stayed where the potentials put them, and those tagged 2 moved as one body. A threshold shift is the vacuum step of a blank, which is the same stack with a layer of HfO₂, less this stack's. The learned potential is poor for open 4f shells, so it melted Lu in place of Yb, and only the DFT relaxation tells the two apart. There Yb is trivalent, with its 4f electrons held in the core, so their levels are left out of the gap. Our DFT code has no PAW file of Eu, Gd or Yb with 4f in the core, so VASP calculated these cells. The undoped ones are our DFT code's.", "check_against_measurements": "This method missed its check: for six elements, differences between mean shifts were 0.32 V off, where 0.25 was allowed and predicting no change gives 0.44. That supports a large change's direction, and not its size. The other quantities are unchecked. No measured shift was compared for Yb.", "limits": "There is no silicon channel, gate metal or fixed charge, and the layer was put at the interface by hand. The potentials have no explicit long-range electrostatics. PET-MAD's energies favour large dipoles more than r²SCAN's do, so it probably exaggerates differences between layers. The slab's free faces can set its gap. The melt's height is fixed by an assumed volume for each oxide, which the added thickness mostly repeats.", "note": "This is one small glass. Its step scatters from glass to glass by 0.6 to 1.2 V, depending on the layer, so only the mean of many is a prediction. A state's shares are of its weight inside VASP's PAW spheres, and another division would give other shares.", "zero_of_the_shifts": "The blank only adds HfO₂ to HfO₂, which should shift nothing, yet its vacuum step lies 0.26 ± 0.05 V from that of the stack with no layer, for an unknown cause. So the zero of these shifts is unsure by about that much, and those from the blank were mostly more negative than the measured ones.", "threshold_shift_of_all_cells_V": {"mean": 0.003, "standard_error": 0.075, "cells": 128, "mean_from_the_stack_with_no_layer": 0.268}, "r2SCAN": {"vacuum_step_hafnia_less_silica_eV": -2.722, "slab_gap_eV": 2.794, "highest_filled_state_shares": {"O": 0.94, "Si": 0.0, "Hf": 0.0, "Yb": 0.06, "Ta": 0.0}, "lowest_empty_state_shares": {"O": 0.15, "Si": 0.0, "Hf": 0.85, "Yb": 0.0, "Ta": 0.0}, "threshold_shift_V": 1.178, "largest_force_left_eV_per_angstrom": 0.095, "dopants": {"Ta": {"effective_coordination_number": 4.74, "oxygen_bond_angstrom": 1.936, "share_of_its_oxygens_on_Si": 0.56, "share_of_its_oxygens_on_Hf": 0.22}, "Yb": {"effective_coordination_number": 5.55, "oxygen_bond_angstrom": 2.235, "share_of_its_oxygens_on_Si": 0.53, "share_of_its_oxygens_on_Hf": 0.5}}, "Si_O_Si_bridges": 38, "oxygens_on_one_Si": 20, "O_O_bonds": 0}, "structure_from_the_learned_potentials": {"cell_angstrom": [10.5, 10.5, 29.0], "elements": "O Si Si Si O O O Si O O O O O O O Si O O Si Si O O Si O O Si O O Si O Si O Si O Si O O O Si O O O O O Si Si O O O Si O O O O Si O O Si O O O O O Si O Si O Si Si Si O O O O O Hf O Hf O O Hf Hf Hf Hf Hf O O O Hf O O O O Hf O Hf O O O O O O O O O O O O O Hf O Hf Hf O Hf Hf O O O O Hf Hf O O O Hf O O Hf O Hf Hf Hf O O O Hf O O O O Hf O O Yb O Yb O O O O O O O O Ta O Yb O O Yb O Yb O Yb Ta", "tags": "1110101001101010110001001000111010000111111011110110101010000101001110101111211111112121212222212212122212221221222111112111222111222211221221211111111111111111111111", "positions_angstrom": [[2.876, 6.291, 14.619], [6.316, 9.747, 10.243], [1.312, 6.451, 15.095], [6.634, 8.382, 7.325], [6.723, 1.104, 15.279], [3.826, 2.789, 8.64], [9.366, 1.516, 11.831], [9.465, 2.589, 8.093], [0.504, 2.255, 7.629], [8.265, 7.462, 13.023], [0.127, 5.405, 9.994], [0.215, 10.23, 7.587], [6.927, 8.62, 11.274], [9.564, 5.928, 5.906], [7.24, 0.637, 10.337], [0.152, 10.073, 5.951], [0.688, 3.316, 11.451], [7.508, 3.391, 10.646], [8.408, 1.641, 5.656], [4.251, 2.934, 7.101], [5.741, 6.997, 7.327], [3.971, 6.826, 11.512], [5.97, 5.375, 7.248], [7.142, 5.053, 6.184], [7.139, 5.966, 11.001], [5.689, 0.572, 5.918], [8.088, 7.968, 6.782], [10.138, 7.206, 8.216], [0.064, 1.996, 10.782], [1.597, 5.943, 12.045], [6.52, 4.623, 10.295], [8.391, 1.663, 7.291], [3.746, 3.321, 10.194], [6.766, 9.087, 8.768], [2.854, 0.858, 5.964], [1.548, 0.157, 5.292], [4.211, 0.313, 5.248], [1.066, 1.009, 9.89], [0.034, 7.012, 9.76], [6.005, 5.683, 13.957], [5.052, 4.154, 10.728], [2.635, 8.592, 12.586], [2.57, 4.448, 10.093], [4.683, 4.481, 6.801], [2.43, 7.335, 11.544], [7.84, 8.61, 14.067], [5.044, 5.634, 16.509], [9.405, 2.296, 9.65], [3.076, 2.492, 6.039], [5.102, 1.546, 15.221], [9.276, 7.566, 10.617], [6.43, 4.784, 8.684], [1.447, 7.719, 10.233], [9.149, 4.119, 7.697], [7.9, 7.348, 11.421], [2.651, 0.53, 7.574], [0.922, 7.93, 15.707], [9.586, 7.378, 6.683], [9.504, 0.503, 5.258], [8.792, 3.213, 5.258], [6.974, 1.133, 5.068], [3.414, 2.136, 11.178], [6.045, 9.573, 6.413], [7.825, 1.888, 11.144], [5.433, 1.809, 6.955], [8.686, 4.574, 6.203], [1.691, 1.108, 13.553], [1.041, 1.56, 14.895], [1.269, 4.775, 10.961], [1.196, 0.878, 8.208], [0.904, 0.407, 16.114], [10.424, 8.464, 5.786], [8.403, 2.547, 20.254], [2.835, 0.28, 18.709], [1.294, 5.09, 19.96], [8.302, 6.381, 18.414], [10.103, 1.193, 22.117], [3.05, 3.952, 19.812], [4.926, 7.785, 20.222], [8.405, 5.068, 20.029], [4.753, 1.267, 18.608], [10.103, 3.901, 19.735], [9.975, 9.066, 19.833], [6.588, 9.157, 19.794], [6.603, 4.972, 23.506], [3.199, 2.753, 18.091], [4.855, 8.924, 23.87], [6.61, 2.583, 18.326], [4.855, 7.556, 22.4], [0.225, 10.361, 18.511], [3.099, 3.722, 21.92], [6.603, 6.44, 22.111], [10.107, 3.721, 21.923], [10.103, 4.97, 23.508], [3.101, 1.192, 22.114], [8.249, 1.324, 18.522], [4.85, 3.675, 23.87], [1.356, 8.921, 23.872], [6.584, 5.395, 18.461], [10.102, 6.44, 22.115], [4.796, 2.556, 20.252], [1.355, 3.674, 23.882], [1.352, 0.863, 23.932], [8.353, 0.867, 23.931], [6.576, 7.977, 18.061], [8.35, 6.119, 23.929], [6.61, 3.719, 21.922], [4.854, 0.865, 23.924], [7.972, 5.647, 16.327], [4.854, 2.306, 22.399], [6.611, 8.969, 21.917], [1.392, 1.548, 17.945], [1.352, 7.555, 22.397], [1.352, 6.117, 23.93], [8.354, 7.558, 22.398], [10.175, 9.286, 16.537], [7.127, 1.963, 12.658], [8.378, 10.175, 13.782], [8.622, 0.139, 16.874], [1.332, 8.117, 20.176], [10.103, 10.218, 23.503], [3.211, 9.092, 19.776], [1.335, 2.498, 20.036], [9.94, 5.218, 18.07], [3.105, 6.441, 22.115], [6.606, 10.221, 23.502], [10.105, 8.97, 21.916], [8.369, 10.338, 19.93], [6.592, 3.948, 19.854], [8.315, 7.769, 20.17], [1.352, 2.308, 22.406], [8.355, 2.31, 22.404], [3.102, 10.217, 23.502], [8.358, 3.675, 23.881], [1.652, 2.712, 15.956], [3.166, 5.292, 18.232], [3.102, 4.97, 23.506], [6.607, 1.192, 22.112], [7.843, 3.428, 14.963], [4.855, 6.118, 23.932], [8.357, 8.924, 23.873], [4.84, 6.454, 18.509], [3.102, 8.969, 21.915], [1.374, 5.466, 16.464], [4.484, 7.251, 13.463], [6.232, 8.619, 14.422], [3.395, 0.369, 12.232], [4.868, 10.296, 20.069], [9.988, 2.53, 18.074], [6.494, 0.106, 18.317], [3.257, 7.855, 18.232], [4.794, 5.073, 20.074], [5.053, 3.203, 15.446], [4.659, 0.771, 16.59], [9.895, 7.916, 18.098], [6.456, 4.803, 15.449], [4.48, 0.957, 13.912], [1.363, 6.535, 18.342], [4.847, 10.058, 10.748], [8.528, 8.439, 15.566], [6.708, 9.598, 16.422], [9.983, 2.141, 14.697], [3.225, 4.345, 16.273], [0.066, 5.679, 14.42], [9.803, 4.396, 15.853], [8.183, 1.569, 14.119]]}, "structure_after_r2SCAN": {"cell_angstrom": [10.5, 10.5, 29.0], "elements": "O Si Si Si O O O Si O O O O O O O Si O O Si Si O O Si O O Si O O Si O Si O Si O Si O O O Si O O O O O Si Si O O O Si O O O O Si O O Si O O O O O Si O Si O Si Si Si O O O O O Hf O Hf O O Hf Hf Hf Hf Hf O O O Hf O O O O Hf O Hf O O O O O O O O O O O O O Hf O Hf Hf O Hf Hf O O O O Hf Hf O O O Hf O O Hf O Hf Hf Hf O O O Hf O O O O Hf O O Yb O Yb O O O O O O O O Ta O Yb O O Yb O Yb O Yb Ta", "tags": "1110101001101010110001001000111010000111111011110110101010000101001110101111211111112121212222212212122212221221222111112111222111222211221221211111111111111111111111", "positions_angstrom": [[2.846, 5.709, 14.502], [6.337, 9.65, 10.24], [1.265, 5.855, 14.924], [6.634, 8.382, 7.325], [6.748, 0.587, 15.158], [3.826, 2.789, 8.64], [9.29, 1.372, 11.815], [9.465, 2.589, 8.093], [0.504, 2.255, 7.629], [8.275, 7.082, 12.914], [0.133, 5.272, 9.935], [0.215, 10.23, 7.587], [7.027, 8.547, 11.261], [9.564, 5.928, 5.906], [7.199, 0.567, 10.246], [0.152, 10.073, 5.951], [0.593, 3.203, 11.517], [7.474, 3.312, 10.683], [8.408, 1.641, 5.656], [4.251, 2.934, 7.101], [5.741, 6.997, 7.327], [3.931, 6.544, 11.447], [5.97, 5.375, 7.248], [7.142, 5.053, 6.184], [7.068, 5.886, 10.929], [5.689, 0.572, 5.918], [8.088, 7.968, 6.782], [10.138, 7.206, 8.216], [0.015, 1.89, 10.793], [1.503, 5.827, 12.049], [6.475, 4.526, 10.272], [8.391, 1.663, 7.291], [3.728, 3.182, 10.221], [6.766, 9.087, 8.768], [2.854, 0.858, 5.964], [1.548, 0.157, 5.292], [4.211, 0.313, 5.248], [1.041, 0.95, 9.891], [0.057, 6.885, 9.717], [5.958, 5.214, 13.831], [5.034, 4.015, 10.737], [2.672, 8.333, 12.586], [2.523, 4.272, 10.184], [4.683, 4.481, 6.801], [2.419, 7.139, 11.502], [7.816, 8.206, 13.939], [4.959, 5.092, 16.368], [9.385, 2.25, 9.653], [3.076, 2.492, 6.039], [5.132, 1.022, 15.122], [9.312, 7.43, 10.587], [6.43, 4.784, 8.684], [1.486, 7.562, 10.189], [9.149, 4.119, 7.697], [7.913, 7.2, 11.324], [2.651, 0.53, 7.574], [0.884, 7.306, 15.609], [9.586, 7.378, 6.683], [9.504, 0.503, 5.258], [8.792, 3.213, 5.258], [6.974, 1.133, 5.068], [3.428, 1.951, 11.167], [6.045, 9.573, 6.413], [7.758, 1.786, 11.097], [5.433, 1.809, 6.955], [8.686, 4.574, 6.203], [1.58, 0.682, 13.39], [0.978, 1.006, 14.791], [1.198, 4.632, 10.983], [1.196, 0.878, 8.208], [0.814, -0.214, 15.941], [10.424, 8.464, 5.786], [8.327, 1.847, 20.121], [2.789, -0.428, 18.527], [1.217, 4.367, 19.778], [8.227, 5.707, 18.27], [10.023, 0.458, 21.934], [2.976, 3.25, 19.646], [4.843, 7.075, 20.062], [8.332, 4.353, 19.858], [4.664, 0.571, 18.479], [10.029, 3.204, 19.574], [9.903, 8.356, 19.657], [6.518, 8.467, 19.639], [6.523, 4.237, 23.322], [3.148, 2.053, 17.975], [4.774, 8.189, 23.686], [6.561, 1.928, 18.18], [4.775, 6.821, 22.216], [0.234, 9.632, 18.366], [3.019, 2.986, 21.736], [6.523, 5.705, 21.928], [10.026, 2.986, 21.739], [10.023, 4.235, 23.325], [3.021, 0.457, 21.931], [8.172, 0.66, 18.419], [4.77, 2.94, 23.687], [1.276, 8.185, 23.688], [6.504, 4.73, 18.32], [10.022, 5.705, 21.932], [4.734, 1.841, 20.102], [1.275, 2.939, 23.699], [1.272, 0.128, 23.749], [8.273, 0.132, 23.748], [6.517, 7.336, 17.918], [8.269, 5.384, 23.746], [6.53, 2.984, 21.739], [4.774, 0.13, 23.741], [7.917, 5.135, 16.209], [4.774, 1.571, 22.215], [6.53, 8.234, 21.733], [1.343, 0.86, 17.81], [1.272, 6.82, 22.213], [1.272, 5.382, 23.746], [8.274, 6.822, 22.214], [10.135, 8.662, 16.414], [7.024, 1.663, 12.588], [8.365, 9.751, 13.634], [8.584, -0.501, 16.824], [1.256, 7.387, 20.009], [10.023, 9.482, 23.319], [3.13, 8.384, 19.601], [1.282, 1.783, 19.904], [9.863, 4.533, 17.916], [3.025, 5.706, 21.932], [6.525, 9.486, 23.318], [10.025, 8.235, 21.732], [8.32, 9.618, 19.771], [6.515, 3.268, 19.688], [8.241, 7.055, 20.022], [1.272, 1.573, 22.222], [8.275, 1.575, 22.22], [3.022, 9.482, 23.318], [8.278, 2.94, 23.697], [1.671, 2.053, 15.885], [3.09, 4.603, 18.074], [3.022, 4.234, 23.323], [6.527, 0.456, 21.928], [7.799, 2.953, 14.842], [4.775, 5.382, 23.749], [8.276, 8.189, 23.689], [4.756, 5.764, 18.364], [3.022, 8.234, 21.731], [1.301, 4.825, 16.273], [4.446, 6.825, 13.399], [6.208, 8.173, 14.312], [3.348, 0.084, 12.105], [4.777, 9.565, 19.906], [9.947, 1.815, 17.987], [6.43, -0.535, 18.24], [3.182, 7.158, 18.074], [4.712, 4.36, 19.91], [5.054, 2.669, 15.371], [4.703, 0.172, 16.457], [9.796, 7.235, 17.936], [6.397, 4.305, 15.309], [4.437, 0.519, 13.819], [1.275, 5.837, 18.174], [4.847, 9.855, 10.723], [8.501, 7.949, 15.415], [6.678, 9.047, 16.318], [9.943, 1.667, 14.669], [3.169, 3.749, 16.095], [0.003, 5.11, 14.244], [9.728, 3.851, 15.687], [8.162, 1.144, 13.954]]}, "run_times": ["melt and quench of 2 cells with the learned potential PET-MAD, 64 runs (166 atoms): 2,061 to 5,567 s each on 4 vCPUs (AMD EPYC, Intel Xeon).", "r²SCAN relaxation in VASP, 128 runs (166 atoms): 935 to 7,889 s each on 16 vCPUs (AMD EPYC, Intel Xeon).", "HSE06 single point in VASP, 4 runs (166 atoms): 1,552 to 1,945 s each on 16 vCPUs (AMD EPYC)."]}